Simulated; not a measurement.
{"fragment": "Si2", "formula": "Si2", "face": "tetragonal WSi₂(112)", "about": "Part of a survey of atoms and small clusters of C, B, Si and P, some with N or O, which a precursor or co-reactant might leave in the thermal atomic layer deposition of WSi2 on itself. The slab was cut from the crystal at rev-vdW-DF2's lattice (a = 3.226, c = 7.858 Å), and is 8.4 Å thick, with its lowest 57% of atoms held and Si outermost. In rev-vdW-DF2 it had the lowest surface energy of 19 endings of 9 low-index faces that aren't polar, each in its smallest cell, at chemical potentials midway between those of the film's equilibria with its two neighbouring solids. In rev-vdW-DF2's tests of this slab with Cl, CO and an adatom, a finer k-mesh than the energies' moved an energy of adsorption by up to 0.005 eV (0.3%), a wider cell (where the site was the same) by 0.04 eV (2.4%), and more held layers by 0.09 eV (5.5%), where the percentages are of those energies' mean size. Its outer atoms shift off their symmetric places, in patterns that lie within 0.02 eV a cell of one another. The film is taken to be this form of the crystal, though it may grow in another, or be amorphous.", "method": "Plane-wave PAW DFT. rev-vdW-DF2 made the structures and vibrations, from starts that learned potentials proposed, and r²SCAN+rVV10, optB88-vdW and RPBE are single points on those structures. optB88-vdW is close kin to rev-vdW-DF2, so their agreement shows little, and RPBE has no dispersion, so it binds large fragments too weakly. A star marks what is adsorbed. Each fragment is alone in its cell on a clean face, where a film that grows is crowded and rough. Energies are electronic, with no zero-point energy unless they say so. The slab is W24Si60, with its lowest 48 atoms held, in a cell of 1.24 nm² by 22.5 Å, with a dipole correction. Its k-mesh is 2×2 shifted for structures and 3×3 for energies, which are extrapolated from a Gaussian smearing of 0.2 eV. Each energy had a search for lower electronic states. rev-vdW-DF2's also tested for a magnet, and the other methods have spin only where it found one. Free molecules and solids were relaxed in rev-vdW-DF2 too, in cells and meshes of their own, and each method has one cutoff for them and the slab. Atoms count as bonded within 1.22 times the sum of their covalent radii plus 0.1 Å, and hollows of different stacking aren't told apart. Wavenumbers are with the slab held still, so by the reduced mass the stretch of a bond to one of its atoms is too low, by up to about half where that atom is much the lighter.", "search": "The learned potential PET-MAD relaxed 40 starts, which were made by docking it at random sites. It then tried 16 changes to the lowest. Another learned potential relaxed 48 more starts. DFT relaxed 5 of the proposed structures.", "known_errors": ["Against 9 binding energies of H, O and small molecules on Ru, Rh and Ir, derived from measurements, the mean absolute error was 0.33 eV (29% of the mean size) in rev-vdW-DF2, 0.49 (43%) in r²SCAN+rVV10, 0.33 (29%) in optB88-vdW and 0.29 (25%) in RPBE. In rev-vdW-DF2, all of them were too strong. RPBE's error is mostly that of NH₃ and two alkanes, which it binds too weakly or not at all. In rev-vdW-DF2, 7 differences between them of over 0.2 eV (0.61 on average) were 25% off, and 100% had the right sign. So rev-vdW-DF2 missed our pass mark (0.2 eV and 25%, with differences under 50% off and 85% right in sign). Trends between faces are barely tested. No measured case had a halogen, a precursor or a large ligand, or was on Mo or a compound.", "No measured case had B, Si, P, a bare cluster or a C–C scission, and the error in an energy of formation grows with each atom.", "A random 75 early fragments were searched again, about three times as hard and from another seed. In rev-vdW-DF2 that found a state over 0.1 eV lower (3% of a mean formation energy) in 6 of them, by at most 0.8 eV. The larger ones among them had had about 50 to 65 starts on PET-MAD, where later ones have 112."], "first_starts_that_became_something_else_on_PET-MAD": {"2 Si*": 10}, "formation_energy_eV": {"reaction": "2 SiH4(g) → Si2* + 4 H2(g)", "rev-vdW-DF2": -0.51, "r²SCAN+rVV10": -0.36, "optB88-vdW": -0.29, "RPBE": -0.06, "range": "0.45 eV, 148% of their mean size (0.22 eV without RPBE)", "signs": "agree"}, "formation_energy_per_atom_eV": {"rev-vdW-DF2": -0.26, "r²SCAN+rVV10": -0.18, "optB88-vdW": -0.14, "RPBE": -0.03}, "in_rev-vdW-DF2": {"bonded": "Si to 2 Si and 1 W (×2)", "bonds_to_the_slab_Å": {"Si1–Si(s)": [2.34, 2.71], "Si1–W(s)": [2.75], "Si2–Si(s)": [2.33, 2.34], "Si2–W(s)": [2.88]}, "own_bonds_Å": {"Si1–Si2": 2.4}, "bader_charge_e": 0.2, "bader_charges_e": {"Si1": 0.14, "Si2": 0.06}, "work_function_eV": {"clean": 4.63, "with_it": 4.78}, "d_band_centre_of_the_bonded_atoms_when_clean_eV": -0.31, "largest_move_of_a_slab_atom_Å": 0.49, "wavenumbers_cm-1": "127 167 250 283 294 360", "poses_and_their_eV_above_it_on_the_structures_mesh": [["Si to 2 Si and 1 W (×2)", 0.0], ["Si to 3 Si and 1 W; Si to 2 Si and 1 W", 0.23], ["Si to 4 Si and 1 W; Si to 1 Si and 1 W", 0.32]], "structure_Å": "Si1 0.00 0.00 1.29; Si2 -0.19 2.39 1.35; W(s) -0.19 1.11 -1.22; Si(s) 2.12 0.23 -0.38; Si(s) -2.00 -0.31 0.11; Si(s) -1.17 3.51 -0.43; Si(s) 1.77 2.59 0.10"}, "doubts": ["Some of these results are doubtful; see the notes after them."], "notes_on_the_results": {"doubts": ["It moves distant atoms of the slab by up to 0.43 Å, so its energy may include a change of the face itself."]}, "run_times": ["a search for a fragment's poses with the learned potential PET-MAD (86 atoms): 168 s on 16 vCPUs (Intel Xeon).", "relaxations with a learned potential, and not DFT (86 atoms): 8 s on one shared H100.", "rev-vdW-DF2 relaxation of a slab, 6 runs (84 to 86 atoms): 26 to 138 s each on 16 vCPUs (AMD EPYC, Intel Xeon).", "rev-vdW-DF2 single point on a slab, with a search for lower electronic states, 3 runs (84 to 86 atoms): 18 to 636 s each on 16 vCPUs (AMD EPYC, Intel Xeon).", "r²SCAN+rVV10 single point on a slab, with a search for lower electronic states, 2 runs (84 to 86 atoms): 68 to 190 s each on 16 vCPUs (AMD EPYC, Intel Xeon).", "optB88-vdW single point on a slab, with a search for lower electronic states, 2 runs (84 to 86 atoms): 23 to 39 s each on 16 vCPUs (AMD EPYC).", "RPBE single point on a slab, with a search for lower electronic states, 2 runs (84 to 86 atoms): 18 to 32 s each on 16 vCPUs (AMD EPYC).", "rev-vdW-DF2 force constants of an adsorbate by finite differences in the DFT code (86 atoms): 144 s on 16 vCPUs (AMD EPYC)."]}